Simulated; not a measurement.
{"formula": "ScGaTeO6", "space_group": "P-31c", "property": "lattice thermal conductivity", "of": {"temperature_K": 600}, "method": {"name": "the phonons' Boltzmann equation with three-phonon, four-phonon and isotope scattering, and wave-like tunnelling between branches, on forces from r²SCAN", "program": "The DFT code, phono3py 4.13 and FourPhonon 1.3, with our own scripts for the force constants", "known_error": "In our test of r²SCAN near 300 K on 44 crystals that are bonded in three dimensions, it lay typically 13% above single crystals' measured values and 50% above polycrystals', and one in ten was off by a factor of 2."}, "notes": ["The crystal is taken as perfectly ordered, and any mixing of its elements on one kind of site, as in a solid solution, would usually lower the conductivity, and greatly if their masses differ widely.", "The conductivity is a mean over directions, for the perfect lattice as it is at 0 K, whether or not that survives to this temperature.", "The force constants were fitted to the forces in 78 randomly displaced supercells, with Born charges found by perturbation theory with r²SCAN.", "The strongest bonds set the cubic forces' share, which says little of a loosely held atom.", "The carriers' medians are weighted by the heat that each mode carries, and that of the free path needn't be the product of the other two. These medians follow whichever modes still carry the heat, so more scattering can raise them.", "Branches are counted from the lowest at each wavevector.", "The phonons' mesh has 405 wavevectors, and a listed mode's share of the heat is that of all its equivalent wavevectors together. The modes nearest Γ also stand for the longer waves that the mesh misses, so their shares, and those of the lowest frequencies, depend on the mesh.", "Tunnelling between branches is in the conductivity, and is left out of the shares of the heat and of the medians.", "Wavevectors q are in the reciprocal axes of the conventional cell.", "The values leave out spin–orbit coupling.", "The remaining notes are on the crystal's structure and ground state.", "The gap in r²SCAN is typically 20 to 30% too narrow, by our tests."], "values": {"conductivity_W_per_m_K": 5.3, "conductivity_by_axis_W_per_m_K": {"a": 5.7, "b": 5.7, "c": 4.6}, "isotopically_pure_conductivity_W_per_m_K": 5.3, "conductivity_in_100_nm_grains_W_per_m_K": 4.0, "conductivity_by_axis_within_one_100_nm_grain_W_per_m_K": {"a": 4.3, "b": 4.3, "c": 3.5}, "frequency_below_which_heat_is_carried_in_100_nm_grains_cm-1": {"50%": 94, "90%": 275}, "percent_of_heat_by_the_lowest_three_branches_in_100_nm_grains": 59, "lattice_thermal_diffusivity_mm2_per_s": 1.6, "isochoric_heat_capacity_MJ_per_m3_K": 3.39, "heat_carriers": {"median_free_path_nm": 21, "median_speed_km_per_s": 3.7, "median_lifetime_ps": 5.3, "percent_of_heat_capacity_that_carries_half_the_heat": 0.73}, "frequency_below_which_heat_is_carried_cm-1": {"50%": 80, "90%": 241}, "percent_of_heat_by_frequency_cm-1": {"0 to 50": 25, "50 to 100": 39, "100 to 150": 16, "150 to 200": 7, "200 to 250": 4, "250 to 300": 3, "300 to 350": 2, "over 350": 4}, "percent_of_heat_by_branch": {"1": 30, "2": 17, "3": 21, "4": 5, "5": 6, "6": 2, "7 to 54": 20}, "modes_that_carry_the_most_heat": [{"branch": 3, "at": "q = (1/9, 0, 0)", "equivalent_wavevectors": 6, "frequency_cm-1": 65, "speed_km_per_s": 7.5, "lifetime_ps": 12, "percent_of_heat": 8.2}, {"branch": 1, "at": "q = (1/9, 0, 1/5)", "equivalent_wavevectors": 12, "frequency_cm-1": 42, "speed_km_per_s": 3.7, "lifetime_ps": 28, "percent_of_heat": 7.6}, {"branch": 1, "at": "q = (1/9, 0, 0)", "equivalent_wavevectors": 6, "frequency_cm-1": 33, "speed_km_per_s": 3.8, "lifetime_ps": 32, "percent_of_heat": 5.6}, {"branch": 3, "at": "q = (1/9, 0, 1/5)", "equivalent_wavevectors": 12, "frequency_cm-1": 81, "speed_km_per_s": 6.8, "lifetime_ps": 5.3, "percent_of_heat": 4.9}, {"branch": 3, "at": "q = (0, 0, 1/5)", "equivalent_wavevectors": 2, "frequency_cm-1": 46, "speed_km_per_s": 6.2, "lifetime_ps": 27, "percent_of_heat": 3.8}, {"branch": 2, "at": "q = (1/9, 0, 1/5)", "equivalent_wavevectors": 12, "frequency_cm-1": 46, "speed_km_per_s": 4.1, "lifetime_ps": 10, "percent_of_heat": 3.5}, {"branch": 2, "at": "q = (1/9, 0, 0)", "equivalent_wavevectors": 6, "frequency_cm-1": 38, "speed_km_per_s": 4.4, "lifetime_ps": 11, "percent_of_heat": 2.5}, {"branch": 1, "at": "q = (1/9, 0, 2/5)", "equivalent_wavevectors": 12, "frequency_cm-1": 63, "speed_km_per_s": 3.5, "lifetime_ps": 13, "percent_of_heat": 2.4}], "heat_capacity_weighted_anharmonic_linewidth_percent_of_frequency": 2.8, "cubic_forces_at_classical_thermal_displacements_percent_of_harmonic": 18, "four_phonon_percent_of_heat_carrying_phonons_scattering": 5, "tunnelling_percent_of_conductivity": 10}, "structure": {"cell": {"a": 5.038, "c": 9.15}, "sites": [["Sc", "2b", 0, 0, 0], ["Ga", "2c", "1/3", "2/3", 0.25], ["Te", "2d", "2/3", "1/3", 0.25], ["O", "12i", 0.0082, 0.3543, 0.6342]], "relaxed_in": "r²SCAN", "starting_structure": "a calculated one from the Alexandria database"}, "ground_state": {"method": "r²SCAN", "program": "dft", "energy_above_hull_meV_per_atom": 23, "magnetic_order": "none"}, "notes_on_the_results": {"notes": ["The conductivity would be 5% higher without four-phonon scattering, and unchanged in the relaxation-time approximation.", "Our own correction for the longest sound waves, which phono3py's mesh samples poorly, gives 14% of the conductivity.", "The grains' walls are taken to scatter every phonon. The conductivity in grains includes 0.56 W/(m K) of tunnelling, which was calculated again with the walls' scattering added to the modes' widths. The values by axis within one grain include tunnelling.", "Tunnelling isn't calculated again for the mean values without four-phonon scattering and with one isotope of each element, but is held at 0.56 W/(m K).", "By the fitted force constants, the lowest optical mode at Γ is 116 cm⁻¹, moving the atoms mostly perpendicular to c, with 45% of its kinetic energy on Te, 28% on Ga and 27% on O; and the lowest mode of the waves that double the cell, at A, is 74 cm⁻¹, moving the atoms mostly perpendicular to c, with 39% of its kinetic energy on Te, 27% on O, 23% on Ga and 10% on Sc. A mode can be low because its atoms are heavy, so these shares needn't show which atom is held most loosely.", "A separate calculation of its harmonic spectrum, by frozen waves, found no imaginary mode at its own wavevectors."]}, "run_times": {"this_property": ["Drawing of randomly displaced supercells: 2 s on 4 vCPUs (AMD EPYC).", "r²SCAN single point, 66 runs: from 7 s (90 atoms, 4 k-points) to 18 s (90 atoms, 2×2×2 k-mesh) on 16 vCPUs (AMD EPYC), summing to 13 min.", "r²SCAN single point, 16 runs (54 atoms): from 15 s (6 k-points) to 26 s (2×2×2 k-mesh) on 4 vCPUs (AMD EPYC), summing to 5.6 min.", "r²SCAN DFPT permittivity and Born charges with their ground state (18 atoms, 48 k-points, further k-points of its own for the field's response): 15 s on 16 vCPUs (AMD EPYC).", "phono3py and FourPhonon, phonon Boltzmann transport with three-phonon scattering and randomly sampled four-phonon processes, after a fit of force constants to given forces (18 atoms, 405 three-phonon q-points): 3.8 min on 16 vCPUs (AMD EPYC).", "Together these used 4.9 vCPU-hours."]}}